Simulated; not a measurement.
{"formula": "YbPt", "space_group": "Pnma", "property": "Bader charges", "method": {"name": "r²SCAN, with Bader's analysis of the density", "program": "our DFT code", "known_error": "In our tests on over 100 crystals, our DFT code's and VASP's mean charges of an element differed by 0.01 e in the median, and by about 0.3 e at most, in perchlorates, where our DFT code's match a calculation with all the electrons."}, "notes": ["A Bader charge is not an oxidation state: in a salt it's usually smaller, and in an alloy it also counts how the atoms share the space.", "Our own script averages the atoms' charges, and gives any maximum of the density on a bond between two like atoms of a non-metal or metalloid to those atoms.", "Electrons between the atoms, as in an electride, count as an atom's unless the density has a maximum there.", "The values leave out spin–orbit coupling.", "The remaining notes are on the crystal's structure and ground state.", "A real form can lie above another if it is made at high pressure or temperature. DFT can also misrank two forms, as r²SCAN puts rutile above anatase, and hcp Co above bcc.", "r²SCAN binds trivalent Yb too weakly, by about 0.6 eV for each Yb atom beyond its usual error, and divalent YbCl₂ by 0.4, in our tests against measurement. It also puts Yb's filled 4f levels too high, which narrows the gap of a compound of divalent Yb or closes it.", "r²SCAN can give a metal moments that are too large, or that the real one lacks, and can choose the wrong order."], "caution": "The crystal's structure or ground state is in some doubt; see the notes after the results.", "structure": {"cell": {"a": 7.158, "b": 4.333, "c": 5.603}, "sites": [["Yb", "4c", 0.1807, 0.25, 0.1364], ["Pt", "4c", 0.0412, 0.25, 0.6508]], "relaxed_in": "r²SCAN", "starting_structure": "a measured one from the Crystallography Open Database"}, "values": {"mean_charges_e": {"Yb": 1.49, "Pt": -1.49}, "mean_basin_volumes_Å3": {"Yb": 15.7, "Pt": 27.8}}, "ground_state": {"method": "r²SCAN", "program": "our DFT code", "energy_above_hull_meV_per_atom": 7, "magnetic_order": "antiferromagnetic", "kind_of_order_is_decided_in_this_method": false}, "notes_on_the_results": {"notes": ["The remaining notes are on the crystal's structure and ground state.", "Its volume ends 5% larger than in the measured structure from which it began, which is beyond the usual error.", "The crystal lies 7 meV per atom above another structure of this formula, one built by analogy with a form of CePt, in space group Cmcm.", "The magnetic order is undecided, since the lowest states are too close to rank with confidence.", "Spin–orbit coupling takes the ground state's largest spin moment from 0.41 to 0.28 μB."]}, "run_times": {"this_property": ["Our DFT code, r²SCAN single point with Bader charges (16 atoms, 240 k-points, spin-polarised): 6.0 min on 16 vCPUs (AMD EPYC)."]}}